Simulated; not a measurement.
{"formula": "VPd3", "space_group": "I4/mmm", "property": "relaxed structure and formation energy", "method": {"name": "r²SCAN", "program": "dft", "known_error": "On magnetic metals in our tests, it missed measured formation enthalpies by 0.08 eV per atom and volumes by 2% on average. Its competing phases and elements may have used any of our builds. Put on one zero, their energies agreed within 0.13 meV per atom in nine of ten, but about one magnetic run in fifty ended in another state."}, "notes": ["A learned potential took the relaxation's first steps, and DFT finished it. No distortion of lower symmetry was looked for, except any that an order of spins or orbitals brings, so the crystal may be unstable against one.", "The hull is built from a list of measured and predicted phases of these elements, in the same method. Most of those were relaxed by a learned potential and then loosely by DFT, which in a few left the potential's cell as it was.", "In our tests the cohesive energies of 22 transition metals missed by 0.4 eV per atom on average, and a compound carries its elements' errors in proportion.", "The states at the Fermi level are averaged over about 0.1 eV.", "A label such as Pd1 counts that element's sites, in the structure's order.", "A crystal with this formula and space group has been made, but this one began from another, predicted structure, and needn't have the same arrangement of atoms.", "The formation energy is relative to bcc V and fcc Pd (ferromagnetic in r²SCAN, unlike the real metal; the moments lower that metal by about 10 meV per Pd atom).", "r²SCAN can give a metal moments that are too large, or that the real one lacks, and can choose the wrong order."], "caution": "Some of these results are doubtful; see the notes after them.", "structure": {"cell": {"a": 3.87, "c": 15.568}, "sites": [["V", "4e", 0, 0, 0.1279], ["Pd", "4c", 0, 0.5, 0], ["Pd", "4d", 0, 0.5, 0.25], ["Pd", "4e", 0, 0, 0.3764]], "relaxed_in": "r²SCAN", "before_relaxation": {"source": "a guess, made by putting other elements into another crystal's structure, and relaxing or resizing it with learned potentials", "space_group": "I4/mmm", "cell": {"a": 3.876, "c": 15.464}, "sites": [["V", "4e", 0, 0, 0.1285], ["Pd", "4c", 0, 0.5, 0], ["Pd", "4d", 0, 0.5, 0.25], ["Pd", "4e", 0, 0, 0.3765]]}}, "values": {"formation_energy_eV_per_atom": -0.275, "energy_above_hull_meV_per_atom": 0, "cohesive_energy_eV_per_atom": 4.52, "band_gap_eV": 0.0, "states_at_fermi_level_per_eV_per_atom": 0.98, "unenhanced_sommerfeld_coefficient_mJ_per_K2_per_mol_of_atoms": 2.32, "density_g_per_cm3": 10.55, "volume_Å3_per_atom": 14.57, "magnetic_order": "antiferromagnetic", "kind_of_order_is_decided_in_this_method": true, "net_moment_μB_per_formula_unit": 0.0, "dimensions_of_bonding": 3, "is_polar": false, "nearest_neighbours_Å": {"V–Pd": 2.71, "Pd–Pd": 2.73}, "neighbours": {"V": "12 Pd (4 at 2.71, 4 at 2.74 and 4 at 2.78 Å) [cuboctahedron]", "Pd1": "8 Pd (4 at 2.73 and 4 at 2.74 Å) and 4 V at 2.78 Å [cuboctahedron]", "Pd2": "4 V at 2.71 Å and 8 Pd (4 at 2.74 and 4 at 2.76 Å) [cuboctahedron]", "Pd3": "8 Pd (4 at 2.73 and 4 at 2.76 Å) and 4 V at 2.74 Å [cuboctahedron]"}, "shortest_distances_of_other_pairs_Å": {"V–V": 3.87}, "lowest_mixture_of_other_formulas": [{"formula": "VPd5", "space_group": "Cmmm", "share_of_atoms": 0.5, "formation_energy_eV_per_atom": -0.224, "structure_is_from": "Alexandria"}, {"formula": "VPd2", "space_group": "Immm", "share_of_atoms": 0.5, "formation_energy_eV_per_atom": -0.314, "structure_is_from": "the Materials Project"}], "energy_above_that_mixture_meV_per_atom": -6}, "notes_on_the_results": {"notes": ["Another structure of this formula, one from the Materials Project in space group Pm-3m, lies 1 meV per atom below the crystal, which counts as a tie, and has nearly the same volume.", "The relaxed crystal is itself among the listed phases."]}, "run_times": {"relaxation_and_ground_state": ["The learned potential PET-OMat, first guess at the structure, which DFT may not use (8 atoms): 8 s on 4 vCPUs (AMD EPYC).", "r²SCAN single point, 9 runs: from 11 s (8 atoms, 400 k-points, light settings) to 51 s (16 atoms, 196 k-points, spin-polarised, light settings) on 4 vCPUs (Intel Xeon), summing to 4.5 min.", "r²SCAN single point, 5 runs (16 atoms, spin-polarised): from 23 s (200 k-points, light settings) to 87 s (400 k-points) on 16 vCPUs (Intel Xeon), summing to 3.9 min.", "r²SCAN relaxation, 2 runs (spin-polarised): 16 s (8 atoms, 400 k-points, 4 steps) and 70 s (16 atoms, 200 k-points, 5 steps) on 16 vCPUs (Intel Xeon).", "r²SCAN single point with band energies (16 atoms, 400 k-points, bands at 168 k-points, spin-polarised): 72 s on 16 vCPUs (Intel Xeon).", "Together these used 2.1 vCPU-hours."]}}